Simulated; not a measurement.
{"formula": "CsMn4Cl9", "space_group": "I4_1/a", "property": "band gap", "method": {"name": "HSE06, without phonons or spin–orbit coupling", "program": "dft", "known_error": "We have no test on such salts of divalent manganese, and in our tests on ten ionic halides without moments, to which it gave 4 to 6 eV, HSE06 was 1.1 to 2.6 eV narrower than the measured band gap."}, "notes": ["Whether the gap is direct is judged in the zone of the magnetic cell, which is twice as large as the crystal's primitive cell and folds its bands.", "Excitations within a partly filled d shell can absorb light far below this gap.", "The remaining notes are on the crystal's structure and ground state.", "r²SCAN+U+rVV10 can choose the wrong magnetic order, or give one to a crystal that really has none."], "structure": {"origin_choice": 2, "cell": {"a": 11.589, "c": 10.295}, "sites": [["Cs", "4a", 0, 0.25, 0.125], ["Mn", "16f", 0.1039, 0.0431, 0.6319], ["Cl", "4b", 0, 0.25, 0.625], ["Cl", "16f", 0.0971, 0.0428, 0.3808], ["Cl", "16f", 0.1022, 0.051, 0.8706]], "relaxed_in": "r²SCAN+U+rVV10 (U = 1.7 eV on Mn)", "starting_structure": "a calculated one from the Materials Project"}, "values": {"band_gap_eV": 5.29, "gap_type": "indirect, but nearly direct", "least_direct_gap_eV": 5.3, "sizes_of_the_largest_moments_within_atomic_spheres_μB": {"Mn": 4.45}}, "ground_state": {"method": "r²SCAN+U+rVV10", "program": "dft", "energy_above_hull_meV_per_atom": 0, "band_gap_eV": 4.43, "magnetic_order": "antiferromagnetic"}, "run_times": {"this_property": ["HSE06 single point with band energies (56 atoms, 4 k-points, bands at 2 k-points, spin-polarised): 71 s on 32 vCPUs (AMD EPYC)."]}}